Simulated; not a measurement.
{"step": "Si(CH3)3(N(C(CH3)(NCH(CH3)2))(CH(CH3)2))* → Si(CH3)2(N(C(CH3)(NCH(CH3)2))(CH(CH3)2))* + CH3*", "face": "Cu(111)", "about": "Part of a network of reactions for the thermal atomic layer deposition of Cu on itself. The slab was cut from the crystal at rev-vdW-DF2's lattice (a = 3.608 Å), and is 6.2 Å thick, with its lowest 50% of atoms held. In rev-vdW-DF2's tests of this slab with Cl, CO and an adatom, a finer k-mesh than the energies' moved an energy of adsorption by up to 0.02 eV (1.4%), a wider cell (where the site was the same) by 0.03 eV (2.2%), and more held layers by 0.04 eV (3.0%), where the percentages are of those energies' mean size.", "method": "Plane-wave PAW DFT in our DFT code. rev-vdW-DF2 made the structures and vibrations, from starts that learned potentials proposed, and r²SCAN+rVV10, optB88-vdW and RPBE are single points on those structures. optB88-vdW is close kin to rev-vdW-DF2, so their agreement shows little, and RPBE has no dispersion, so it binds large fragments too weakly. A star marks what is adsorbed. Each fragment is alone in its cell on a clean face, where a film that grows is crowded and rough. Energies are electronic, with no zero-point energy unless they say so. The slab is Cu100, with its lowest 50 atoms held, in a cell of 1.41 nm² by 25 Å, with a dipole correction. Its k-mesh is 2×2 shifted for structures and 3×3 shifted for energies, which are extrapolated from a Gaussian smearing of 0.2 eV. Each energy had a search for lower electronic states. rev-vdW-DF2's also tested for a magnet, and the other methods have spin only where it found one. Wavenumbers are with the slab held still, so by the reduced mass the stretch of a bond to one of its atoms is too low, by up to about half where that atom is much the lighter. Reactants and products are each at their lowest found, and apart, from runs that aren't among those timed here. For a metal complex that any cycle doses, a whole silane, H2, O2, O3 and N2O, that is only among the forms in which it lands from the gas. Free molecules and solids were relaxed in rev-vdW-DF2 too, in cells and meshes of their own, and each method has one cutoff for them and the slab. Atoms count as bonded within 1.22 times the sum of their covalent radii plus 0.1 Å, and hollows of different stacking aren't told apart.", "search": "The learned potential PET-MAD began 18 scans and 40 guesses with the bonds half made, and refined the lowest, which it also tried at 24 other places. Another learned potential climbed from 32 copies of the lowest tops. DFT tried 4 of the lowest paths, and a lower one may exist. Moves between sites and conformers are taken to be faster than the step. One calculator jumped between all these structures, which is the likely cause of any warning on its trajectory's energy.", "known_errors": ["Against 15 barriers of small molecules on Ru, Rh, Ir and NiAl, derived from measurements (three are those of functionals that match molecular beams, one of them RPBE), the mean absolute error was 0.41 eV (46% of the mean size) in rev-vdW-DF2, 0.50 (55%) in r²SCAN+rVV10, 0.35 (39%) in optB88-vdW and 0.16 (18%) in RPBE. On average rev-vdW-DF2 put the 7 from the gas 0.56 eV (77%) too low, the 5 splittings on the surface 0.29 eV (31%) too low and the 3 recombinations 0.28 eV (22%) too high. In rev-vdW-DF2, 29 differences between them of over 0.2 eV (0.87 on average) were 58% off, and 86% had the right sign. So rev-vdW-DF2 missed our pass mark (0.2 eV and 25%, with differences under 50% off and 85% right in sign). RPBE met it. Trends between faces are barely tested. No measured case had a halogen, a precursor or a large ligand, or was on Mo or a silicide.", "A random 162 steps were searched again on PET-MAD alone, about three times as hard and from another seed. In rev-vdW-DF2 its top was over 0.1 eV lower (about 14% of a typical barrier) in 24, and that much higher in 11. Only 10 of the lower ones were converged saddles that lead to the products, and those were at most 0.5 eV lower.", "As a test of the program alone, VASP made r²SCAN+rVV10 single points on the same structures for 1099 steps of smaller fragments without spin. Its barriers differed from our DFT code's by a mean 0.004 eV (0.6% of their mean size), and by at most 0.03."], "outcome": "The top is a saddle that was converged on DFT's forces, with a negative curvature along its mode. DFT relaxations from its two sides gave the structures before and after it. Those could stop at 0.05 eV/Å, so either may be a shelf and no true minimum.", "top_above_the_reactants_eV": {"rev-vdW-DF2": 2.12, "r²SCAN+rVV10": 2.12, "optB88-vdW": 2.16, "RPBE": 2.82, "range": "0.70 eV, 30% of their mean size (0.04 eV without RPBE)"}, "top_above_the_free_molecule_eV": {"rev-vdW-DF2": 1.28, "r²SCAN+rVV10": 1.03, "optB88-vdW": 1.05, "RPBE": 3.41, "range": "2.38 eV, 141% of their mean size (0.25 eV without RPBE)", "signs": "agree"}, "reaction_energy_eV": {"rev-vdW-DF2": 0.24, "r²SCAN+rVV10": -0.14, "optB88-vdW": 0.41, "RPBE": 1.31, "range": "1.45 eV, 276% of their mean size (0.55 eV without RPBE)", "signs": "differ"}, "rates": {"about": "By transition-state theory, at kT/h over the highest in free energy of the top and the two sides, with no tunnelling, diffusion or count of equivalent paths. Where two fragments meet, a constant is per site, and is to be multiplied by both coverages. The adsorbate's atoms vibrate harmonically on a rigid slab, with imaginary modes and those under 50 cm⁻¹ raised to that, which understates the entropy of what is loosely bound.", "°C": [200, 300, 400], "forward": {"rev-vdW-DF2_zero_point_change_to_the_top_eV": -0.02, "rev-vdW-DF2_prefactor_over_the_top_at_300_°C_per_s": "9.4e+10", "log10_rate_constant_per_s": {"rev-vdW-DF2": [-11.4, -7.5, -4.8], "r²SCAN+rVV10": [-11.3, -7.5, -4.7], "optB88-vdW": [-11.7, -7.8, -5.0], "RPBE": [-18.8, -13.6, -10.0], "range": [7.5, 6.1, 5.3], "range_without_RPBE": [0.4, 0.3, 0.3]}}, "backward": {"rev-vdW-DF2_zero_point_change_to_the_top_eV": 0.01, "rev-vdW-DF2_prefactor_over_the_top_at_300_°C_per_s": "5.5e+12", "log10_rate_constant_per_s": {"rev-vdW-DF2": [-7.4, -3.9, -1.4], "r²SCAN+rVV10": [-11.4, -7.2, -4.2], "optB88-vdW": [-5.9, -2.7, -0.4], "RPBE": [-3.4, -0.6, 1.4], "range": [8.0, 6.6, 5.6], "range_without_RPBE": [5.5, 4.5, 3.8]}}, "from_the_gas": {"about": "Of an ideal gas that is trapped at every collision, and then either leaves or takes this step, on 15 sites a nm².", "collisions_per_site_and_s_at_10_Pa": [5500.0, 5000.0, 4600.0], "log10_chance_per_collision": {"rev-vdW-DF2": [-20.6, -18.2, -16.4], "r²SCAN+rVV10": [-17.9, -16.0, -14.6], "optB88-vdW": [-18.1, -16.2, -14.7], "RPBE": [-43.3, -36.9, -32.4], "range": [25.4, 20.9, 17.8], "range_without_RPBE": [2.7, 2.2, 1.8]}}}, "in_rev-vdW-DF2": {"apart": {"Si(CH3)3(N(C(CH3)(NCH(CH3)2))(CH(CH3)2))*": "no bond to the slab", "CH3*": "C to 3 Cu", "Si(CH3)2(N(C(CH3)(NCH(CH3)2))(CH(CH3)2))*": "N to 1 Cu; Si to 3 Cu"}, "along_the_path": {"before": {"eV_against_the_top_on_the_structures_mesh": -2.04, "parting_Si28–C29_Å": 1.88, "bonded": "no bond to the slab"}, "top": {"eV_against_the_top_on_the_structures_mesh": 0.0, "parting_Si28–C29_Å": 2.47, "bonded": "Si to 1 Cu; C to 1 Cu"}, "after": {"eV_against_the_top_on_the_structures_mesh": -1.36, "parting_Si28–C29_Å": 5.33, "bonded": "Si to 3 Cu; C to 3 Cu"}}, "at_the_top": {"bonds_to_the_slab_Å": {"Si28–Cu(s)": [2.48], "C29–Cu(s)": [2.06]}, "own_bonds_Å": {"C1–C5": 1.51, "C5–N6": 1.29, "N6–C7": 1.46, "C7–C9": 1.53, "C7–C13": 1.53, "C5–N17": 1.41, "N17–C18": 1.5, "C18–C20": 1.53, "C18–C24": 1.52, "N17–Si28": 1.79, "Si28–C33": 1.88, "Si28–C37": 1.9}, "bader_charge_e": -0.02, "bader_charges_e": {"C1": -0.02, "C5": 0.99, "N6": -1.11, "C7": 0.37, "C9": 0.03, "C13": 0.02, "N17": -1.39, "C18": 0.32, "C20": 0.03, "C24": 0.01, "Si28": 2.38, "C29": -0.32, "C33": -0.71, "C37": -0.67}, "work_function_eV": {"clean": 5.04, "with_it": 4.1}, "d_band_centre_of_the_bonded_atoms_when_clean_eV": -2.45, "largest_move_of_a_slab_atom_Å": 0.9, "wavenumbers_cm-1": "203i 24 38 46 54 63 79 81 91 108 113 141 152 173 192 211 216 232 235 252 261 263 267 272 292 297 302 320 331 356 378 395 422 425 464 497 520 569 613 626 650 667 692 748 772 794 807 827 847 883 892 896 917 924 940 968 990 1023 1095 1101 1107 1132 1147 1160 1171 1229 1238 1245 1264 1285 1313 1326 1327 1335 1342 1346 1356 1358 1389 1390 1396 1403 1412 1414 1417 1421 1425 1426 1431 1442 1446 1448 1452 1570 2657 2781 2843 2898 2908 2928 2929 2940 2940 2945 2965 2967 2980 2983 2996 2999 3001 3005 3006 3012 3022 3025 3025 3037 3043 3052", "structure_Å": "C1 0.00 0.00 3.12; H2 -0.94 0.30 2.64; H3 0.04 0.47 4.11; H4 0.82 0.43 2.51; C5 0.07 -1.50 3.23; N6 -0.96 -2.26 3.40; C7 -2.30 -1.72 3.53; H8 -2.50 -0.95 2.74; C9 -2.52 -1.08 4.91; H10 -1.86 -0.22 5.07; H11 -3.56 -0.74 5.01; H12 -2.32 -1.82 5.69; C13 -3.30 -2.86 3.33; H14 -3.13 -3.35 2.35; H15 -3.17 -3.62 4.11; H16 -4.34 -2.49 3.35; N17 1.35 -2.09 3.20; C18 1.34 -3.56 3.52; H19 0.45 -3.94 2.98; C20 1.12 -3.77 5.02; H21 1.99 -3.41 5.59; H22 1.01 -4.85 5.23; H23 0.22 -3.26 5.36; C24 2.55 -4.36 3.06; H25 2.27 -5.42 3.00; H26 3.41 -4.28 3.75; H27 2.90 -4.05 2.06; Si28 2.81 -1.04 3.18; C29 3.66 1.14 2.39; H30 2.87 1.79 2.77; H31 4.37 1.78 1.79; H32 4.32 0.82 3.21; C33 4.44 -1.96 3.37; H34 5.24 -1.19 3.35; H35 4.67 -2.68 2.58; H36 4.49 -2.46 4.35; C37 2.64 -0.06 4.80; H38 3.64 0.12 5.23; H39 2.08 -0.69 5.51; H40 2.13 0.91 4.73; Cu(s) 3.00 -0.11 0.89"}}, "notes": ["Si(CH3)3(N(C(CH3)(NCH(CH3)2))(CH(CH3)2))* is taken as it lands from the gas, with no full bond from its Si to the slab. A form with one may be much lower, and may be the one in which it lands on another face.", "Whatever has over nine atoms other than H is in a wider cell than the rest. Each energy is taken against its own cell's clean slab.", "In RPBE the reactant lies above the free molecule at this structure, so that method's rates here mean little."], "notes_on_the_results": {"doubts": ["The top moves an atom of the slab by 0.9 Å, so it doesn't simply lie on the face as that was cut."]}, "run_times": ["a search for a fragment's poses with the learned potential PET-MAD (140 atoms): 1,709 s on 16 vCPUs (AMD EPYC).", "a search for a step's saddles with the learned potential PET-MAD (140 atoms): 3,378 s on 16 vCPUs (Intel Xeon).", "rev-vdW-DF2 search for a saddle and its ends in our DFT code, with the learned potential PET-MAD choosing the steps, 2 runs (140 atoms): 2,314 to 3,896 s each on 16 vCPUs (AMD EPYC).", "rev-vdW-DF2 relaxation of a slab in our DFT code (100 atoms): 52 s on 16 vCPUs (AMD EPYC).", "rev-vdW-DF2 single point on a slab in our DFT code, with a search for lower electronic states, 3 runs (100 to 140 atoms): 39 to 1,802 s each on 16 vCPUs (AMD EPYC, Intel Xeon).", "r²SCAN+rVV10 single point on a slab in our DFT code, with a search for lower electronic states, 2 runs (100 to 140 atoms): 264 to 664 s each on 16 vCPUs (AMD EPYC, Intel Xeon).", "optB88-vdW single point on a slab in our DFT code, with a search for lower electronic states, 2 runs (100 to 140 atoms): 99 to 194 s each on 16 vCPUs (AMD EPYC, Intel Xeon).", "RPBE single point on a slab in our DFT code, with a search for lower electronic states, 2 runs (100 to 140 atoms): 118 to 278 s each on 16 vCPUs (Intel Xeon).", "searches for saddles and their ends with a learned potential, and not DFT (140 atoms): 22 s on one shared H100.", "rev-vdW-DF2 force constants of an adsorbate by finite differences in our DFT code, 7 runs (140 atoms): 1,217 to 3,207 s each on 16 vCPUs (AMD EPYC, Intel Xeon)."]}